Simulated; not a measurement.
{"formula": "CsPaGeO5", "space_group": "C2/c", "property": "band gap", "method": {"name": "HSE06, without phonons or spin–orbit coupling, but for the values that name the coupling", "program": "dft", "known_error": "In our three tests on gaps that end in an empty f level, HSE06 without spin–orbit coupling lay 0 to 1.1 eV above the measured optical gap."}, "notes": ["The change that spin–orbit coupling makes to the gap is from HSE06 made self-consistent with it.", "Coordinates of k are in the reciprocal axes of the conventional cell.", "The remaining notes are on the crystal's structure and ground state.", "Few compounds of Pa have been made, so a missing competing phase is likelier than usual."], "values": {"band_gap_eV": 5.02, "gap_type": "indirect, but nearly direct", "valence_top_at": "zone-boundary point k = (0, 1, 0)", "conduction_bottom_at": "zone-boundary point k = (0.5, 0.5, 0)", "least_direct_gap_eV": 5.04, "least_direct_gap_at": "zone-boundary point k = (0, 1, 0)", "band_gap_with_spin_orbit_eV": 4.72, "gap_type_with_spin_orbit": "direct, or nearly so", "least_direct_gap_with_spin_orbit_eV": 4.72}, "structure": {"cell": {"a": 7.624, "b": 10.109, "c": 8.166, "beta": 116.22}, "sites": [["Cs", "4e", 0, 0.3353, 0.25], ["Pa", "4a", 0, 0, 0], ["Ge", "4e", 0, 0.693, 0.25], ["O", "4e", 0, 0.0528, 0.25], ["O", "8f", 0.0714, 0.2017, 0.6161], ["O", "8f", 0.1989, 0.4113, 0.883]], "relaxed_in": "r²SCAN", "starting_structure": "a calculated one from the Alexandria database"}, "ground_state": {"method": "r²SCAN", "program": "dft", "energy_above_hull_meV_per_atom": 37, "band_gap_eV": 3.43, "band_gap_with_spin_orbit_eV": 3.15, "magnetic_order": "none"}, "run_times": {"this_property": ["HSE06 single point with band energies, 2 runs (16 atoms): 47 s (18 k-points, bands at 3 k-points) and 2.2 min (3×3×3 k-mesh, bands at 6 k-points) on 16 vCPUs (Intel Xeon).", "HSE06+SOC single point with band energies (16 atoms, 18 k-points, bands at 3 k-points): 8.3 min on 16 vCPUs (Intel Xeon).", "Together these used 3.0 vCPU-hours."]}}